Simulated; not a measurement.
{"title": "On fluorinated monoclinic HfO₂(-111), with 18.3 F per nm², B(OCH₃)₃ hands one OCH₃ to one Hf atom, and leaves with one of the surface's halogen atoms", "sort": "barrier of a ligand exchange", "process": "A model of a step in thermal atomic layer etching. Materials and reagents are varied systematically, so this pair needn't be a known or workable etch.", "equation": "F* + B(OCH₃)₃ → OCH₃* + BF(OCH₃)₂", "notation": "A star marks what is bound to the surface. Each gas is the one written molecule, though some would condense or form dimers, as those of Al and Ga do strongly.", "surface": "fluorinated monoclinic HfO₂(-111), with 18.3 F per nm². The reacting atom is one of the top Hf atoms, chosen for its bonds to F. It starts with 5 F and 3 O as neighbours, of which 1 F is terminal. Only paths that hand the ligand to that atom were searched.", "series": [{"series": "On fluorides and fluorinated surfaces, B(OCH₃)₃ hands one OCH₃ to a metal atom, and leaves with one of the surface's halogen atoms", "what_changes": "the surface", "here": "fluorinated monoclinic HfO₂(-111), with 18.3 F per nm²"}, {"series": "On fluorinated monoclinic HfO₂(-111), with 18.3 F per nm², a reagent hands one OCH₃ to one Hf atom, and leaves with one of the surface's halogen atoms", "what_changes": "the reagent", "here": "B(OCH₃)₃"}, {"series": "On fluorinated monoclinic HfO₂(-111), with 18.3 F per nm², BL₃ hands one L to one Hf atom, and leaves with one of the surface's halogen atoms", "what_changes": "the ligand L", "here": "OCH₃"}], "method": {"slab": "The slab was cut from the bulk crystal, with 3 trilayers, of which the lowest is held. Some of the top layer's O were each exchanged for two F, at places that were sought with the learned potential PET-MAD and ranked in r²SCAN+rVV10. That layer is an oxyfluoride, with about a quarter of the F below the surface. Its back has the same ending, which is held too. For this record DFT relaxed all but the 48 held atoms of the slab's 132 (Hf₃₆O₄₈F₄₈), in a periodic cell of 11.87 by 12.09 Å at 114° (1.31 nm²) that is 27.5 Å high.", "dft": "Plane-wave PAW DFT, with a cutoff of 570 eV (around which the plane waves fade out), the Γ point alone, Gaussian smearing of 0.02 eV and a dipole correction. Each gas is one molecule in a box, at the same cutoff. Structures were converged on r²SCAN+rVV10's own forces, to 0.03 eV/Å unless a doubt says otherwise, by our optimiser, in which a learned potential only chooses the next point. Each energy is then a single point with a search for lower electronic states, magnetic ones included. The values in HSE06-D3(BJ), rev-vdW-DF2, RPBE and ωB97M-V are such single points on r²SCAN+rVV10's structures, and not those methods' own minima or saddles. RPBE has no dispersion term, so can put a state that dispersion binds, as it does a large adsorbed molecule, far too high.", "search": "Paths were searched with the potential PET-MAD (PET-MAD-S 1.6, learned from r²SCAN without spin), with D3(BJ) added. From 45 choices of reacting atoms it relaxed 224 poses with the bonds half made, tried to climb from 42 of them to saddles, and drove the bonds from 20 other starts, and found 49 paths, repeats included. The choices were of these sorts: B goes to a terminal F of the same Hf atom; B goes to a terminal F that isn't bonded to that Hf atom; B goes to a bridging F of the same Hf atom; B goes to a bridging F that isn't bonded to that Hf atom. 6 of the lowest paths were then tried in DFT. The record gives one that runs downhill from the gas if there is one, and otherwise the lowest, preferring those without side reactions. Each saddle has a negative curvature in DFT, and was followed down on both sides. A lower path, or another reaction altogether, may exist. Any barrier between the gas and the path's start wasn't searched for in DFT. Where a path's products lie above its saddle, it was ranked mostly by their energy in the potential. The potential also searched for deeper bound states, from about 30 starts in which the ligand had already passed. In r²SCAN+rVV10, none had a rise to the products over 0.1 eV above the path's largest.", "zero_point_terms": "They are harmonic, from the vibrations of 18 atoms at and around the reacting bonds, with all the others held.", "warnings": "The optimiser's points go through the program's interface for dynamics, which can warn of a trajectory's energy whenever the search jumps to an unrelated structure. A real change of electronic state at a given structure shows against its single point, and is then listed as a doubt."}, "known_errors": ["This sort missed our check against the temperatures at which chlorosilanes begin to exchange Cl for F on fluoride powders, which tests only an order. Over 14 cases, the path's highest point over the free reagent in r²SCAN+rVV10 put 16 of 22 like pairs (73%) in the measured order, where the mark was 75% and chance gives 50%. No other reagent or sort of surface was tested. Si(CH₃)₄, which doesn't react, lay above SiCl₄ on 5 of the 5 fluorides that have both values, where the mark was 5 of 6. No single step's measured barrier was found.", "A search with twice the effort and another seed led DFT to a highest saddle or a product over 0.1 eV lower in 8 of 28 repeated cases (by up to 1.19 eV), and to another sort of outcome in 3. On bare oxides alone, it found a lower one in 4 of 7. A finer k-mesh changed 14 cases' energies by 0.003 eV on average (0.4% of their mean size), and by at most 0.01.", "Molecules and crystals passed our check of the changes between like cases, against measured or tabulated enthalpies, which include the vibrations that these energies lack. r²SCAN+rVV10's mean errors, with their shares of the enthalpies' mean size, were 0.17 eV (5%) for 19 sublimations of halides, 0.10 eV (9%) for 13 gaseous dimers and adducts, 0.31 eV (33%) for 9 gas reactions that each exchange two to four F for Cl (half of it from InF₃ alone) and 0.33 eV (35%) for 4 reactions that form gaseous acetylacetonates. In the first two groups its values mostly lie above the enthalpies. On r²SCAN+rVV10's structures the four shares were 4, 8, 50 and 52% in HSE06-D3(BJ); 11, 10, 39 and 46% in rev-vdW-DF2; 43, 42, 41 and 53% in RPBE; 4, 5, 35 and 24% in ωB97M-V.", "Energies are electronic ones, extrapolated to no smearing, with no zero-point, thermal or entropy terms and no spin–orbit coupling. They hold for this slab and coverage, and the slab's size wasn't varied for this case."], "doubts": ["Some of these results are doubtful; see the notes after them."], "reacting_bonds": {"site_and_mechanism": "B goes to a terminal F of the same Hf atom", "bonds_to_form": ["O134–Hf112", "B133–F131"], "bonds_to_break": ["B133–O134"], "bonds_free_to_break_or_stay": ["F131–Hf112"]}, "outcome": "One saddle was found on the path. The step's largest rise is from the adsorbed complex to the products apart.", "values": [{"quantity": "barrier", "definition": "The energy of the saddle less that of the adsorbed complex. The path itself starts 0.56 eV above the latter, and no barrier between those two was calculated.", "eV": {"r²SCAN+rVV10": 0.97, "HSE06-D3(BJ)": 0.93, "rev-vdW-DF2": 0.84, "RPBE": 0.6, "ωB97M-V": 1.0}, "agreement": "The slab's 4 methods with dispersion span 0.16 eV, or 16% of r²SCAN+rVV10's value.", "zero_point_term_to_add_eV": {"r²SCAN+rVV10": -0.06}}, {"quantity": "saddle's energy from the gas", "definition": "The energy of the saddle less that of the reactants apart. It's negative where the saddle lies below the gas's level.", "eV": {"r²SCAN+rVV10": -0.01, "HSE06-D3(BJ)": 0.02, "rev-vdW-DF2": 0.2, "RPBE": 1.44, "ωB97M-V": -0.03}, "agreement": "The slab's 4 methods with dispersion lie on both sides of zero, and span 0.23 eV.", "zero_point_term_to_add_eV": {"r²SCAN+rVV10": 0.04}}, {"quantity": "reverse barrier", "definition": "The energy of the saddle less that of the path's end.", "eV": {"r²SCAN+rVV10": 0.52, "HSE06-D3(BJ)": 0.48, "rev-vdW-DF2": 0.39, "RPBE": 0.01, "ωB97M-V": 0.6}, "agreement": "The slab's 4 methods with dispersion span 0.21 eV, or 40% of r²SCAN+rVV10's value.", "zero_point_term_to_add_eV": {"r²SCAN+rVV10": -0.02}}, {"quantity": "largest rise", "definition": "Each method's own largest rise from one state to a later one, between the reactants and the products, among the states that it calculated. In r²SCAN+rVV10 it's from the adsorbed complex to the products apart.", "eV": {"r²SCAN+rVV10": 1.06, "HSE06-D3(BJ)": 0.93, "rev-vdW-DF2": 0.84, "RPBE": 1.44, "ωB97M-V": 1.15}, "agreement": "The slab's 4 methods with dispersion span 0.31 eV, or 29% of r²SCAN+rVV10's value.", "zero_point_term_to_add_eV": {"r²SCAN+rVV10": -0.11}}, {"quantity": "adsorption energy", "definition": "The energy of the adsorbed complex less that of the reactants apart. It's negative where the gas binds, before it reacts. Only places near the reacting sites were searched.", "eV": {"r²SCAN+rVV10": -0.98, "HSE06-D3(BJ)": -0.9, "rev-vdW-DF2": -0.64, "RPBE": 0.84, "ωB97M-V": -1.03}, "agreement": "The slab's 4 methods with dispersion agree on the sign, and span 0.39 eV, or 40% of r²SCAN+rVV10's value. RPBE, without dispersion, has the opposite sign to r²SCAN+rVV10.", "zero_point_term_to_add_eV": {"r²SCAN+rVV10": 0.1}}, {"quantity": "reaction energy", "definition": "The energy of the products apart less that of the reactants apart. It's negative where the step releases energy. The surface after was relaxed from this path's end, and may not be in its lowest form.", "eV": {"r²SCAN+rVV10": 0.09, "HSE06-D3(BJ)": -0.03, "rev-vdW-DF2": 0.07, "RPBE": 0.14, "ωB97M-V": 0.12}, "agreement": "The slab's 4 methods with dispersion lie on both sides of zero, and span 0.15 eV. RPBE, without dispersion, has the same sign as r²SCAN+rVV10.", "zero_point_term_to_add_eV": {"r²SCAN+rVV10": -0.01}}, {"quantity": "reaction energy before anything leaves", "definition": "The energy of the path's end less that of the reactants apart.", "eV": {"r²SCAN+rVV10": -0.53, "HSE06-D3(BJ)": -0.46, "rev-vdW-DF2": -0.19, "RPBE": 1.43, "ωB97M-V": -0.63}, "agreement": "The slab's 4 methods with dispersion agree on the sign, and span 0.44 eV, or 83% of r²SCAN+rVV10's value. RPBE, without dispersion, has the opposite sign to r²SCAN+rVV10.", "zero_point_term_to_add_eV": {"r²SCAN+rVV10": 0.06}}, {"quantity": "desorption energy of what leaves", "definition": "The energy of the products apart less that of the path's end. It includes the surface's relaxation afterwards, and no barrier to it was searched for.", "eV": {"r²SCAN+rVV10": 0.62, "HSE06-D3(BJ)": 0.43, "rev-vdW-DF2": 0.26, "RPBE": -1.29, "ωB97M-V": 0.75}, "agreement": "The slab's 4 methods with dispersion agree on the sign, and span 0.49 eV, or 79% of r²SCAN+rVV10's value. RPBE, without dispersion, has the opposite sign to r²SCAN+rVV10.", "zero_point_term_to_add_eV": {"r²SCAN+rVV10": -0.07}}, {"quantity": "reaction energy once the surface has settled", "definition": "The same equation's energy, with the surface after in the lowest form that a separate search found for the ligand on that atom. It was relaxed by DFT, at a cutoff of 570 eV throughout, and no path to it was calculated. This record's doubts don't cover that form.", "eV": {"r²SCAN+rVV10": -0.35, "rev-vdW-DF2": -0.34, "RPBE": -0.02, "HSE06-D3(BJ)": -0.42, "ωB97M-V": -0.37}, "agreement": "The slab's 4 methods with dispersion agree on the sign, and span 0.08 eV, or 23% of r²SCAN+rVV10's value."}], "rate_constants": {"about": "log₁₀ of rates in s⁻¹ over one saddle at one site, by harmonic transition-state theory. Each takes its method's energies, and r²SCAN+rVV10's quantum vibrations of the atoms that the zero-point terms cover, with those under 50 cm⁻¹ raised to that. The spread is that of the methods with dispersion. It isn't the whole error, since tunnelling, other paths, anharmonic motion and the other atoms' entropy are left out. None is given where a barrier is too low for the theory, or from a molecule that the method binds by under 3kT. They haven't been checked against measurements, and aren't rates of growth or etching.", "tables": [{"of": "From the gas over the saddle. It's for a free site and an ideal gas at 1 Torr, and holds while adsorbed molecules mostly desorb again. None is given where they would mostly fill the site.", "rates": [{"celsius": 150, "log10_per_second": {"r²SCAN+rVV10": -1.3, "HSE06-D3(BJ)": -1.7, "rev-vdW-DF2": -3.8, "RPBE": -18.6, "ωB97M-V": -1.1}, "spread_in_decades": 2.7}, {"celsius": 250, "log10_per_second": {"r²SCAN+rVV10": -1.2, "HSE06-D3(BJ)": -1.5, "rev-vdW-DF2": -3.2, "RPBE": -15.2, "ωB97M-V": -1.0}, "spread_in_decades": 2.2}, {"celsius": 350, "log10_per_second": {"r²SCAN+rVV10": -1.0, "HSE06-D3(BJ)": -1.3, "rev-vdW-DF2": -2.7, "RPBE": -12.8, "ωB97M-V": -0.9}, "spread_in_decades": 1.8}]}, {"of": "From the adsorbed complex over the saddle. The molecule can desorb instead, so this doesn't rank gases by how readily they react.", "rates": [{"celsius": 150, "log10_per_second": {"r²SCAN+rVV10": 2.5, "HSE06-D3(BJ)": 3.0, "rev-vdW-DF2": 4.0, "RPBE": null, "ωB97M-V": 2.1}, "spread_in_decades": 1.9}, {"celsius": 250, "log10_per_second": {"r²SCAN+rVV10": 4.6, "HSE06-D3(BJ)": 5.0, "rev-vdW-DF2": 5.9, "RPBE": null, "ωB97M-V": 4.3}, "spread_in_decades": 1.6}, {"celsius": 350, "log10_per_second": {"r²SCAN+rVV10": 6.1, "HSE06-D3(BJ)": 6.4, "rev-vdW-DF2": 7.1, "RPBE": null, "ωB97M-V": 5.8}, "spread_in_decades": 1.3}]}, {"of": "Backwards from the path's end over the saddle. The molecule can desorb instead, so this doesn't rank gases by how readily they react.", "rates": [{"celsius": 150, "log10_per_second": {"r²SCAN+rVV10": 6.5, "HSE06-D3(BJ)": 6.9, "rev-vdW-DF2": 8.1, "RPBE": null, "ωB97M-V": 5.5}, "spread_in_decades": 2.6}, {"celsius": 250, "log10_per_second": {"r²SCAN+rVV10": 7.6, "HSE06-D3(BJ)": 8.0, "rev-vdW-DF2": 8.9, "RPBE": null, "ωB97M-V": 6.8}, "spread_in_decades": 2.1}, {"celsius": 350, "log10_per_second": {"r²SCAN+rVV10": 8.4, "HSE06-D3(BJ)": 8.7, "rev-vdW-DF2": 9.5, "RPBE": null, "ωB97M-V": 7.7}, "spread_in_decades": 1.8}]}]}, "states": {"about": "All of these are r²SCAN+rVV10's, unless a key names another method. An atom's number is its place in the cell, and a bonded neighbour is any atom within about 1.3 times the sum of the covalent radii, which at a saddle can be a mere contact. Energies count from the surface before the step, with any arriving gas far away. An imaginary wavenumber is from DFT's curvature along a direction that the optimiser's model gave, so its size is a lower limit. Stiff vibrations are the harmonic ones above 1300 cm⁻¹, of the atoms around the reacting bonds alone. A slab's gap and edges are those of the whole thin slab at its k-points, surface states and underside included, so they aren't the material's own. Where a molecule has no bound empty level, its LUMO is a state of its box. The dipole is the whole cell's, and is positive where its positive end is on top.", "in_order": [{"state": "the surface before the step", "is": "a minimum", "lengths_Å": {"F131–Hf112": 1.89}, "bonded_neighbours_Å": {"Hf112": "F131 1.89, F102 2.18, F119 2.21, F122 2.32, F116 2.42, O109 2.02, O89 2.15, O86 2.17", "F131": "Hf112 1.89"}, "bader_charges_e": {"Hf112": 2.82, "F131": -0.67}, "gap_eV": {"r²SCAN+rVV10": 5.26, "HSE06-D3(BJ)": 6.45}, "band_edges_from_the_vacuum_eV": {"r²SCAN+rVV10": {"highest_filled": -9.73, "lowest_empty": -4.48}, "HSE06-D3(BJ)": {"highest_filled": -10.62, "lowest_empty": -4.17}}, "dipole_e_Å": 0.02}, {"state": "the arriving gas", "is": "a molecule of BC₃H₉O₃", "lengths_Å": {"B133–O134": 1.36}, "bonded_neighbours_Å": {"B133": "O139 1.36, O134 1.36, O144 1.36", "O134": "B133 1.36, C135 1.42"}, "bader_charges_e": {"B133": 2.41, "O134": -1.39}, "homo_lumo_gap_eV": {"r²SCAN+rVV10": 6.81, "HSE06-D3(BJ)": 7.36}}, {"state": "the adsorbed complex", "is": "a minimum off the path, the lowest that was found with the gas whole, which may lie at another site", "energy_eV": -0.98, "lengths_Å": {"B133–O134": 1.42, "O134–Hf104": 2.39, "B133–Hf104": 3.27}, "bonded_neighbours_Å": {"Hf104": "O109 1.94, O83 2.07, O91 2.29, O134 2.39, F117 2.05, F125 2.05, F94 2.13, F101 2.38", "B133": "O139 1.35, O144 1.35, O134 1.42", "O134": "B133 1.42, C135 1.46, Hf104 2.39"}, "bader_charges_e": {"Hf104": 2.8, "B133": 2.42, "O134": -1.38, "sum over the atoms from the gas": 0.11}, "gap_eV": {"r²SCAN+rVV10": 3.9, "HSE06-D3(BJ)": 5.05}, "dipole_e_Å": 0.62, "other_bonds_since_the_reactants": "Hf104–O134 formed, and Hf107–F124 parted"}, {"state": "the path's start", "is": "a minimum", "energy_eV": -0.42, "lengths_Å": {"O134–Hf112": 2.34, "B133–F131": 2.14, "B133–O134": 1.44, "F131–Hf112": 1.94}, "other_bonds_since_the_reactants": "Hf107–F124 parted"}, {"state": "the saddle", "is": "a saddle", "energy_eV": -0.01, "lengths_Å": {"O134–Hf112": 1.95, "B133–F131": 1.41, "B133–O134": 2.08, "F131–Hf112": 2.31}, "angles_deg": {"B133–O134–Hf112": 100, "F131–Hf112–O134": 65, "O134–B133–F131": 80, "Hf112–F131–B133": 110}, "imaginary_wavenumber_per_cm": 139, "bonded_neighbours_Å": {"Hf112": "O134 1.95, O109 2.01, O86 2.27, O89 2.31, F119 2.10, F102 2.24, F116 2.28, F131 2.31", "F131": "B133 1.41, Hf112 2.31", "B133": "O144 1.35, O139 1.35, F131 1.41", "O134": "C135 1.42, Hf112 1.95"}, "bader_charges_e": {"Hf112": 2.8, "F131": -0.84, "B133": 2.43, "O134": -1.2}, "gap_eV": {"r²SCAN+rVV10": 3.69, "HSE06-D3(BJ)": 4.84}, "dipole_e_Å": 0.58, "other_bonds_since_the_reactants": "Hf98–F122 formed, and Hf106–F125, Hf107–F124 and Hf112–F122 parted"}, {"state": "the path's end", "is": "a minimum", "energy_eV": -0.53, "lengths_Å": {"O134–Hf112": 1.92, "B133–F131": 1.35, "B133–O134": 2.91, "F131–Hf112": 3.56}, "bonded_neighbours_Å": {"Hf112": "O134 1.92, O109 2.01, O86 2.14, O89 2.18, F119 2.17, F102 2.21, F116 2.26, F122 2.69", "F131": "B133 1.35, Hf108 2.64", "B133": "O144 1.33, O139 1.38, F131 1.35", "O134": "C135 1.41, Hf112 1.92"}, "bader_charges_e": {"Hf112": 2.76, "F131": -0.85, "B133": 2.44, "O134": -1.18}, "gap_eV": {"r²SCAN+rVV10": 4.09, "HSE06-D3(BJ)": 5.25}, "dipole_e_Å": 1.05, "other_bonds_since_the_reactants": "Hf64–F96, Hf97–F126, Hf103–F129, Hf105–O139 and Hf108–F131 formed, and F96–Hf108, Hf106–F125 and Hf107–F124 parted"}, {"state": "the surface after the step", "is": "a minimum", "lengths_Å": {"O134–Hf112": 1.88}, "stiff_vibrations_per_cm": [1476, 1486, 1486, 3022, 3097, 3101], "bonded_neighbours_Å": {"Hf112": "O134 1.88, O109 2.01, O86 2.18, O89 2.22, F102 2.16, F119 2.17, F116 2.39, F122 2.69", "O134": "C135 1.41, Hf112 1.88"}, "bader_charges_e": {"Hf112": 2.75, "O134": -1.17}, "gap_eV": {"r²SCAN+rVV10": 4.02, "HSE06-D3(BJ)": 5.13}, "band_edges_from_the_vacuum_eV": {"r²SCAN+rVV10": {"highest_filled": -8.19, "lowest_empty": -4.18}, "HSE06-D3(BJ)": {"highest_filled": -9.02, "lowest_empty": -3.89}}, "dipole_e_Å": 0.24, "other_bonds_since_the_reactants": "Hf106–F125 and Hf107–F124 parted"}, {"state": "the leaving gas", "is": "a molecule of BC₂H₆O₂F", "lengths_Å": {"B133–F131": 1.34}, "bonded_neighbours_Å": {"F131": "B133 1.34", "B133": "F131 1.34, O139 1.35, O144 1.36"}, "bader_charges_e": {"F131": -0.85, "B133": 2.44}, "homo_lumo_gap_eV": {"r²SCAN+rVV10": 7.12, "HSE06-D3(BJ)": 7.66}}]}, "structures": {"about": "Positions in Å of the reacting groups and the atoms that hold them, with the vacuum along +z. The minima and saddles are r²SCAN+rVV10's. The slab is periodic in its plane, so two bonded atoms may be printed a cell apart.", "the path's start": "Hf105 -1.17 6.94 14.56; Hf108 1.88 5.60 14.74; Hf112 -1.41 3.26 15.29; F131 -0.72 4.34 16.74; B133 -1.38 3.21 18.44; O134 -1.62 2.25 17.39; C135 -2.32 1.11 17.93; H136 -2.32 0.31 17.20; H137 -1.80 0.76 18.81; H138 -3.35 1.39 18.16; O139 -2.45 3.95 18.79; C140 -2.32 4.92 19.83; H141 -3.28 5.43 19.92; H142 -2.06 4.45 20.77; H143 -1.54 5.65 19.58; O144 -0.26 3.16 19.20; C145 0.89 2.41 18.82; H146 1.44 2.18 19.73; H147 0.62 1.47 18.32; H148 1.51 3.00 18.15", "the saddle": "Hf105 -1.11 6.94 14.54; Hf108 2.00 5.67 14.66; Hf112 -1.33 3.32 15.22; F131 -0.30 4.60 16.84; B133 -1.06 4.58 18.03; O134 -1.91 2.95 17.05; C135 -2.60 2.07 17.93; H136 -2.50 1.04 17.59; H137 -2.16 2.17 18.92; H138 -3.66 2.34 17.96; O139 -2.04 5.52 18.03; C140 -2.83 5.73 19.20; H141 -3.54 6.52 18.96; H142 -3.38 4.82 19.46; H143 -2.20 6.03 20.04; O144 -0.55 4.02 19.14; C145 0.56 3.12 19.04; H146 0.80 2.80 20.05; H147 0.29 2.25 18.44; H148 1.42 3.61 18.59", "the path's end": "Hf105 -0.98 7.06 14.49; Hf108 2.25 5.61 14.65; Hf112 -1.30 3.43 14.98; F131 0.93 5.40 16.93; B133 -0.01 6.02 17.66; O134 -1.41 3.58 16.89; C135 -1.33 2.76 18.04; H136 -0.38 2.21 18.06; H137 -1.42 3.38 18.93; H138 -2.15 2.04 18.02; O139 -0.85 6.89 16.99; C140 -1.78 7.65 17.83; H141 -1.85 8.65 17.42; H142 -2.75 7.16 17.80; H143 -1.39 7.68 18.84; O144 -0.06 5.84 18.98; C145 0.94 5.03 19.63; H146 0.55 4.79 20.61; H147 1.12 4.12 19.06; H148 1.86 5.59 19.72"}, "notes_on_the_results": {"doubts": ["The path's start lies 0.56 eV above the adsorbed complex. No path up to it was converged, so a higher saddle may lie there.", "By the path's end, Hf64–F96 formed too. The equation doesn't show that, and the energies include it.", "By the surface after the step, Hf106–F125 parted too. The equation doesn't show that, and the energies include it.", "In the adsorbed complex, from which the barrier counts, the gas is bonded to Hf104 and not to the reacting site. It binds there by 0.98 eV in r²SCAN+rVV10, so much of that value may be its release, and not the reaction's own barrier.", "This path leaves the surface 0.44 eV above its lowest form, so its reaction energy, and any rise to its products, overstate what the exchange has to cost."]}, "run_times": ["search for a molecule's low forms with the learned potential OrbMol-v2, 2 runs (12 to 16 atoms): 14 to 39 s each on 8 vCPUs (Intel Xeon).", "search for the step's paths with the learned potential PET-MAD and D3(BJ) (148 atoms): 8,670 s on 16 vCPUs (AMD EPYC).", "r²SCAN+rVV10 relaxation, with the learned potential PET-MAD choosing the steps, 13 runs (132 to 148 atoms): 49 to 549 s each on 16 vCPUs (AMD EPYC, Intel Xeon, Intel Xeon 6975P-C).", "r²SCAN+rVV10 single point, with a search for lower electronic states, 16 runs (132 to 148 atoms): 105 to 364 s each on 16 vCPUs (AMD EPYC, AMD EPYC 9755, Intel Xeon, Intel Xeon 6975P-C).", "r²SCAN+rVV10 relaxation of a molecule in the DFT code, with the learned potential PET-MAD choosing the steps, 3 runs (12 to 16 atoms): 33 to 48 s each on 8 vCPUs (Intel Xeon).", "r²SCAN+rVV10 single point of a molecule in the DFT code, with a search for lower electronic states, 6 runs (12 to 16 atoms): 43 to 92 s each on 8 vCPUs (AMD EPYC 9755, Intel Xeon).", "r²SCAN+rVV10 search for saddles and their ends in the DFT code, with the learned potential PET-MAD choosing the steps (148 atoms): 3,156 s on 16 vCPUs (AMD EPYC).", "rev-vdW-DF2 single point of a molecule in the DFT code, with a search for lower electronic states, 4 runs (12 to 16 atoms): 39 to 57 s each on 8 vCPUs (AMD EPYC 9755, Intel Xeon).", "RPBE single point of a molecule in the DFT code, with a search for lower electronic states, 4 runs (12 to 16 atoms): 26 to 36 s each on 8 vCPUs (AMD EPYC, Intel Xeon).", "HSE06-D3(BJ) single point of a molecule in the DFT code, with a search for lower electronic states, 3 runs (12 to 16 atoms): 11 to 16 s each on one H100.", "ωB97M-V single point of a molecule in the DFT code, with a search for lower electronic states, 3 runs (12 to 16 atoms): 16 to 21 s each on one H100.", "HSE06-D3(BJ) single point of a molecule in the DFT code, with a search for lower electronic states (12 atoms): 47 s on 8 vCPUs (AMD EPYC).", "ωB97M-V single point of a molecule in the DFT code, with a search for lower electronic states (12 atoms): 96 s on 8 vCPUs (AMD EPYC).", "rev-vdW-DF2 single point, with a search for lower electronic states, 3 runs (132 to 136 atoms): 56 to 119 s each on 16 vCPUs (AMD EPYC, Intel Xeon).", "RPBE single point, with a search for lower electronic states, 3 runs (132 to 136 atoms): 46 to 93 s each on 16 vCPUs (AMD EPYC, Intel Xeon 6975P-C).", "HSE06-D3(BJ) single point, with a search for lower electronic states, 2 runs (132 atoms): 24 to 28 s each on one H200.", "ωB97M-V single point, with a search for lower electronic states, 2 runs (132 atoms): 51 to 54 s each on one H200.", "rev-vdW-DF2 single points on 4 structures in the DFT code, with a search for lower electronic states (148 atoms): 306 s on 16 vCPUs (AMD EPYC).", "RPBE single points on 4 structures in the DFT code, with a search for lower electronic states (148 atoms): 289 s on 16 vCPUs (AMD EPYC).", "HSE06-D3(BJ) single points on 4 structures in the DFT code, with a search for lower electronic states (148 atoms): 119 s on one H100.", "ωB97M-V single points on 4 structures in the DFT code, with a search for lower electronic states (148 atoms): 280 s on one H100.", "r²SCAN+rVV10 force constants by finite differences in the DFT code, 5 runs (132 to 148 atoms): 227 to 1,821 s each on 16 vCPUs (AMD EPYC, Intel Xeon).", "r²SCAN+rVV10 force constants by finite differences in the DFT code, 2 runs (12 to 16 atoms): 343 to 438 s each on 8 vCPUs (AMD EPYC).", "search for bound states with the learned potential PET-MAD and D3(BJ) (148 atoms): 762 s on 16 vCPUs (AMD EPYC).", "search for low forms with the learned potential PET-MAD and D3(BJ) (136 atoms): 1,383 s on 16 vCPUs (Intel Xeon).", "HSE06-D3(BJ) single point, with a search for lower electronic states (136 atoms): 35 s on one H100.", "ωB97M-V single point, with a search for lower electronic states (136 atoms): 78 s on one H100.", "r²SCAN+rVV10 relaxation of a molecule in the DFT code, with the learned potential OrbMol-v2 choosing the steps, 3 runs (12 to 16 atoms): 38 to 59 s each on 16 vCPUs (AMD EPYC, Intel Xeon)."]}